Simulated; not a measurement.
{"formula": "Y2Pt4Zn3Ga", "space_group": "P-4m2", "property": "optical response and colour of a metal", "method": {"name": "r²SCAN", "program": "dft", "known_error": "In our tests on 21 metals, its reflectance near 633 nm missed the measured one by 4 percentage points in the median, but by 19 to 28 in copper, TiN and AuAl₂, and in an earlier test by 38 in VN."}, "notes": ["The spectrum is that of independent particles, without local fields or spin–orbit coupling. The free electrons' damping isn't calculated, but taken as 0.1 eV. The transitions between bands are smeared by 0.1 eV, and their lifetimes, which would smooth peaks and dips, are left out.", "A reflectance is a flat surface's at normal incidence, and the colour is that of its mirror reflection in daylight. They and ε are means over polarisations. The film is free-standing and has that mean ε, and the sunlight is AM1.5G. The sphere is far smaller than the wavelength, and a value for a range is a mean over photon energy. The dip is the lowest clear local minimum from 390 to 750 nm, and its place is only rough.", "The lowest plasmon is taken as the first energy at which ε₁ rises through zero with an ε₂ under 2, or under 5 if that zero is sharp. The strongest peak of energy loss can lie far higher. Over 8 eV ε₁ often grazes zero, so the plasmon can be many eV wide, and another zero could have counted. Its energy hasn't been tested against measurement."], "values": {"unscreened_plasma_energy_of_free_electrons_eV": 4.96, "least_unscreened_plasma_energy_over_polarisations_eV": 4.51, "polarisation_of_plasmon_and_onset": "across c", "lowest_plasmon_eV": 13.34, "interband_onset_eV": null, "reflectance_percent": {"450 nm": 43, "550 nm": 58, "633 nm": 65, "650 nm": 65}, "permittivity_at_633_nm": {"ε1": -9.5, "ε2": 14}, "dip_in_reflectance": {"wavelength_nm": 410, "reflectance_percent": 38}, "interband_ε2": {"0.5 eV": 65, "0.75 eV": 62, "1 eV": 36, "1.25 eV": 27, "1.5 eV": 19, "2 eV": 13, "3 eV": 8.3, "5 eV": 6.0}, "plasmonic_quality_−ε1/ε2_at_633_nm": 0.65, "colour_CIELAB": {"L*": 81, "a*": -1, "b*": 14, "C*": 14}, "sunlight_absorbed_by_an_opaque_piece_percent": 35, "daylight_through_a_10_nm_film_percent": 34, "width_of_hyperbolic_range_eV": 0.0, "absorption_of_a_small_sphere_in_water_um2_per_um3": {"400 to 700 nm": 24, "700 to 1350 nm": 4.7}, "mean_interband_ε2_from_800_to_2500_nm": 40}, "structure": {"cell": {"a": 4.088, "c": 10.824}, "sites": [["Y", "2g", 0, 0.5, 0.2404], ["Pt", "1a", 0, 0, 0], ["Pt", "1b", 0.5, 0.5, 0], ["Pt", "2g", 0, 0.5, 0.6396], ["Zn", "1c", 0.5, 0.5, 0.5], ["Zn", "2g", 0, 0.5, 0.8657], ["Ga", "1d", 0, 0, 0.5]], "relaxed_in": "r²SCAN", "starting_structure": "a calculated one from the Alexandria database"}, "ground_state": {"method": "r²SCAN", "program": "dft", "energy_above_hull_meV_per_atom": 62, "magnetic_order": "none"}, "notes_on_the_results": {"notes": ["The free electrons' plasma energy is 4.96 eV (5.2 across c and 4.5 along c). The plasmon is given for light polarised across c, where the crystal conducts best. That polarisation's ε₁ first rises through zero at 5.03 eV, but with an ε₂ of 5.3 that is too damped to count as a plasmon. The lowest zero that is sharp, or has little loss, is the plasmon at 13.34 eV.", "Up to 8 eV, the mean ε₂ of the transitions between bands has a local peak of 12 at 3.8 eV. For light polarised across c, the ε₂ of the transitions between bands is already over 1 at 0.3 eV, the lowest energy that is looked at, so no onset is given. A clear window, in which it stays under 1 just above the plasmon, is looked for only where the plasmon lies under 5 eV.", "Between 0.5 and 5 eV, a small sphere of it in water absorbs with its most prominent peak at 2.72 eV, where its cross-section for each volume is 34 μm² per μm³ and ε is −0.02 + 5.9i for the polarisation that absorbs most. By 5 eV that cross-section has risen further, to 69. The sphere's plasmon needs ε₁ near −3.5 and a small ε₂.", "From 2.73 eV to 3.82 eV, ε₁ is negative for one polarisation and positive for another, and that is the widest of several such stretches. But to count as hyperbolic it has to be larger in size than ε₂ in both, and no such range is 0.05 eV wide. Within that stretch it comes nearest at 3.60 eV, where ε is −1.9 + 9.2i across c and 6.5 + 13i along c."]}, "run_times": {"this_property": ["r²SCAN single point with independent-particle optics (10 atoms, 324 k-points, 162-point k-mesh for the optics, 160 bands, k·p interpolation between the k-points): 2.6 min on 4 vCPUs (Intel Xeon)."]}}